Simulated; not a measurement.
{"step": "SiH3N(CH3)2* → SiH2N(CH3)2* + H*", "covered_by": "N(CH3)2*, 4 in the cell, or 3.8 a nm²", "face": "δ-Ni₂Si(100)", "about": "Part of a network of reactions for the thermal atomic layer deposition of Ni2Si on itself. The slab was cut from the crystal at rev-vdW-DF2's lattice (a = 5.016, b = 3.715, c = 7.040 Å), and is 6.9 Å thick, with its lowest 44% of atoms held and Ni outermost. In rev-vdW-DF2 it had the lowest surface energy, by only 1 to 3%, of 57 endings of 9 low-index faces that aren't polar, each in its smallest cell, at chemical potentials midway between those of the film's equilibria with its two neighbouring solids. In rev-vdW-DF2's tests of this slab with Cl, CO and an adatom, a finer k-mesh than the energies' moved an energy of adsorption by up to 0.007 eV (0.5%), a wider cell (where the site was the same) by 0.009 eV (0.7%), and more held layers by 0.07 eV (5.0%), where the percentages are of those energies' mean size. The film is taken to be this form of the crystal, though it may grow in another, or be amorphous.", "method": "Plane-wave PAW DFT in our DFT code. rev-vdW-DF2 made the structures and vibrations, from starts that learned potentials proposed, and r²SCAN+rVV10, optB88-vdW and RPBE are single points on those structures. optB88-vdW is close kin to rev-vdW-DF2, so their agreement shows little. RPBE has no dispersion, so it binds large fragments too weakly, to the slab and to each other. A star marks what is adsorbed. Energies are electronic, with no zero-point energy unless they say so. PET-MAD ran with D3 dispersion. The slab is Ni48Si24, with its lowest 32 atoms held, in a cell of 1.05 nm² by 25 Å, with a dipole correction. Its k-mesh is 2×2 shifted for structures and 3×3 for energies, which are extrapolated from a Gaussian smearing of 0.2 eV. Each energy had a search for lower electronic states. rev-vdW-DF2's also tested for a magnet, and the other methods have spin only where it found one. In a bond or a structure the slab's atoms are marked (s) and the layer's (l), and z is from the slab's highest atom under the layer alone. Atoms count as bonded within 1.22 times the sum of their covalent radii plus 0.1 Å, and hollows of different stacking aren't told apart. Wavenumbers are with the slab held still, so by the reduced mass the stretch of a bond to one of its atoms is too low, by up to about half where that atom is much the lighter. The layer is held still too, so the stretch of a heavy atom's bond to one of its light atoms can be several times too low. The layer's copies are spectators, and whatever the equation names is added to them. Every structure has that same count, which stay whole on the slab but are arranged anew, and its energy is taken against the layer alone, as its own search arranged it, which needn't be the lowest way. What is added can squeeze the spectators into the rest of a small cell, which can cost more than on a wide face at this coverage. Only a metal atom that is added, bare or in a complex, may bond to spectators, and not if one of its ligands is their like. Any other bond to one counts as another species, and so as another step. Whether such a layer would form, or last at a process's temperature, isn't tested here. Each reactant and product is at its lowest found, in a cell of its own with the whole layer. But SiH3N(CH3)2* was sought by landing the free molecule, so a lower form may lie behind a barrier. A path may pass through such a form, and the values still count from the given one.", "the_layer_alone_in_rev-vdW-DF2": {"copies_by_their_bonds": {"N to 1 Ni and 1 Si": 2, "N to 2 Ni": 2}}, "search": "The learned potential PET-MAD began 18 scans and 40 guesses with the bonds half made, tried tops in 80 further arrangements of the spectators, and refined the lowest. DFT tried 2 of its lowest paths, and a lower one may exist. Moves between sites, of the spectators too, are taken to be faster than the step.", "known_errors": ["Against 15 barriers of small molecules on Ru, Rh, Ir and NiAl, derived from measurements (three are those of functionals that match molecular beams, one of them RPBE), the mean absolute error was 0.41 eV (46% of the mean size) in rev-vdW-DF2, 0.50 (55%) in r²SCAN+rVV10, 0.35 (39%) in optB88-vdW and 0.16 (18%) in RPBE. On average rev-vdW-DF2 put the 7 from the gas 0.56 eV (77%) too low, the 5 splittings on the surface 0.29 eV (31%) too low and the 3 recombinations 0.28 eV (22%) too high. In rev-vdW-DF2, 29 differences between them of over 0.2 eV (0.87 on average) were 58% off, and 86% had the right sign. So rev-vdW-DF2 missed our pass mark (0.2 eV and 25%, with differences under 50% off and 85% right in sign). RPBE met it. Trends between faces are barely tested. No measured case had a halogen, a precursor or a large ligand, or was on Mo or a silicide.", "That check is of clean faces. Among spectators only two values were checked, water's binding among O on Ru and CO's barrier to burning among O on Rh (with 0.44 of a layer, against the measured 0.5), and the mean absolute error was 0.18 eV (20% of the mean size) in rev-vdW-DF2, 0.33 (37%) in r²SCAN+rVV10, 0.18 (21%) in optB88-vdW and 0.27 (30%) in RPBE. These are too few for a pass.", "A lower arrangement may exist. A fragment that is no step's reactant has seldom had such a start.", "Of 161 random states and tops on covered faces, a search twice as long from another seed found one lower by over 0.1 eV for 29 (18%), by 1.12 eV at most, and only a higher one for 25. It found one for 1 of the 2 that had none.", "In 14 random cases with no spin in the narrower cells, VASP's r²SCAN+rVV10 gave the saddles' heights over their two ends within 0.008 eV of this program's on average (1.0% of their mean size), and 0.04 eV at worst."], "outcome": "The top is a saddle that was converged on DFT's forces, with a negative curvature along its mode. DFT relaxations from its two sides gave the structures before and after it. Those could stop at 0.05 eV/Å, so either may be a shelf and no true minimum.", "top_above_the_reactants_eV": {"covered": {"rev-vdW-DF2": 0.14, "r²SCAN+rVV10": 0.16, "optB88-vdW": 0.16, "RPBE": 0.07, "range": "0.09 eV, 68% of their mean size (0.02 eV without RPBE)"}, "clean": {"rev-vdW-DF2": 0.16, "r²SCAN+rVV10": 0.13, "optB88-vdW": 0.18, "RPBE": 0.07}}, "top_above_the_free_molecule_eV": {"covered": {"rev-vdW-DF2": -1.2, "r²SCAN+rVV10": -1.61, "optB88-vdW": -1.27, "RPBE": 0.5, "range": "2.11 eV, 184% of their mean size (0.41 eV without RPBE)", "signs": "differ, but only by RPBE's"}, "clean": {"rev-vdW-DF2": -2.1, "r²SCAN+rVV10": -2.43, "optB88-vdW": -1.98, "RPBE": -1.07}}, "rise_of_the_top_from_the_clean_face_eV": {"rev-vdW-DF2": 0.9, "r²SCAN+rVV10": 0.82, "optB88-vdW": 0.71, "RPBE": 1.57, "range": "0.86 eV, 86% of their mean size (0.19 eV without RPBE)", "signs": "agree"}, "entrance": {"about": "A rough estimate of what it costs to get through the layer. PET-MAD pressed the molecule through the layer onto the slab and lifted it off in several ways, and DFT relaxed only the highest point of the lowest one or two, with the height of its centre held and springs that keep its bonds from stretching far, which can raise it. A point whose layer then moved by over 0.8 Å is passed over, so the easiest way in may be lower. It lay 2.5 Å from the slab. That is no saddle, it includes any rearranging of the layer, and the factor has no entropy. In rev-vdW-DF2 it takes 1.0 eV/Å to hold it there, so it's on a steep slope, and the top lies elsewhere. The layer moved by up to 0.6 Å in that relaxation, so a point further in may lie higher.", "above_the_free_molecule_eV": {"rev-vdW-DF2": 0.4, "r²SCAN+rVV10": 0.12, "optB88-vdW": 0.34, "RPBE": 1.75, "range": "1.63 eV, 250% of their mean size (0.28 eV without RPBE)", "signs": "agree"}, "°C": [200, 300, 400], "log10_Boltzmann_factor": {"rev-vdW-DF2": [-4.2, -3.5, -3.0], "r²SCAN+rVV10": [-1.3, -1.0, -0.9], "optB88-vdW": [-3.6, -3.0, -2.6], "RPBE": [-18.7, -15.4, -13.1], "range": [17.4, 14.4, 12.2], "range_without_RPBE": [2.9, 2.5, 2.1]}}, "rates": {"about": "By transition-state theory, at kT/h over the highest in free energy of the top and the two sides, with no tunnelling, diffusion or count of equivalent paths. Where two fragments meet, a constant is per site, and is to be multiplied by both coverages. The adsorbate's atoms vibrate harmonically on a rigid slab, with imaginary modes and those under 50 cm⁻¹ raised to that, which understates the entropy of what is loosely bound. They leave out the layer's own vibrations and the entropy of its arrangements. The products apart have no energy here, so no rise to them is counted.", "°C": [200, 300, 400], "forward": {"rev-vdW-DF2_zero_point_change_to_the_top_eV": -0.06, "rev-vdW-DF2_prefactor_over_the_top_at_300_°C_per_s": "1.1e+13", "log10_rate_constant_per_s": {"rev-vdW-DF2": [12.2, 12.4, 12.5], "r²SCAN+rVV10": [11.9, 12.2, 12.3], "optB88-vdW": [12.0, 12.2, 12.4], "RPBE": [12.9, 13.0, 13.0], "range": [1.0, 0.8, 0.7], "range_without_RPBE": [0.3, 0.2, 0.2]}}, "from_the_gas": {"about": "Of an ideal gas that is trapped at every collision, and then either leaves or takes this step, on 15 sites a nm². It assumes a free way to where the path begins, which may be a ready hole in the layer, so the real chance may be orders of magnitude lower, as by the entrance's factor.", "collisions_per_site_and_s_at_10_Pa": [9300.0, 8500.0, 7800.0], "log10_chance_per_collision_if_the_way_in_is_free": {"rev-vdW-DF2": [0.0, 0.0, 0.0], "r²SCAN+rVV10": [0.0, 0.0, 0.0], "optB88-vdW": [0.0, 0.0, 0.0], "RPBE": [-10.3, -9.3, -8.6], "range": [10.3, 9.3, 8.6], "range_without_RPBE": [0.0, 0.0, 0.0]}}}, "in_rev-vdW-DF2": {"apart": {"SiH3N(CH3)2*": "Si to 2 Ni; H to 1 Ni (×2)"}, "along_the_path": {"before": {"eV_against_the_top_on_the_structures_mesh": -0.14, "parting_Si10–H12_Å": 1.75, "bonded": "Si to 2 Ni; H to 1 Ni (×2)"}, "top": {"eV_against_the_top_on_the_structures_mesh": 0.0, "parting_Si10–H12_Å": 2.05, "bonded": "Si to 2 Ni; H to 1 Ni (×2)"}, "after": {"eV_against_the_top_on_the_structures_mesh": -0.14, "parting_Si10–H12_Å": 2.61, "bonded": "Si to 2 Ni; H to 2 Ni; H to 1 Ni"}}, "at_the_top": {"bonds_to_the_slab_Å": {"Si10–Ni(s)": [2.24, 2.46], "H12–Ni(s)": [1.5], "H13–Ni(s)": [1.57]}, "own_bonds_Å": {"C1–N5": 1.45, "N5–C6": 1.45, "N5–Si10": 1.76, "Si10–H11": 1.5, "Si10–H13": 1.71}, "bader_charge_e": -0.04, "bader_charges_e": {"C1": 0.36, "N5": -1.42, "C6": 0.35, "Si10": 2.07}, "work_function_eV": {"the_layer_alone": 3.63, "with_it": 3.65}, "wavenumbers_cm-1": "427i 74 76 122 136 151 183 224 244 283 366 386 434 477 626 663 832 973 1056 1081 1119 1135 1172 1260 1392 1418 1420 1428 1447 1467 1609 1872 2104 2844 2852 2873 2883 2993 3003", "to_the_nearest_spectators_Å": ["H11–H(l) 2.05", "H12–H(l) 2.17", "N5–H(l) 2.24"], "structure_Å": "C1 0.00 0.00 3.52; H2 0.96 0.32 3.97; H3 -0.19 0.64 2.64; H4 -0.79 0.20 4.27; N5 0.05 -1.40 3.14; C6 0.39 -2.25 4.27; H7 -0.32 -2.13 5.11; H8 1.41 -2.02 4.65; H9 0.38 -3.31 3.97; Si10 -0.69 -2.17 1.74; H11 -1.78 -2.98 2.37; H12 -0.91 -0.24 1.08; H13 0.44 -3.45 1.66; Ni(s) -1.53 -1.07 -0.01; Ni(s) 0.73 -3.34 0.12; H(l) -1.90 -5.01 2.64; H(l) -2.72 0.19 2.20; H(l) 1.98 -0.79 2.20"}}, "notes": ["In RPBE the reactant lies above the free molecule at this structure, so barriers and rates from that state mean little there."], "doubts": ["Some of these results are doubtful; see the notes after them."], "notes_on_the_results": {"doubts": ["SiH3N(CH3)2*, with the layer, moves an atom of the slab by about 0.93 Å, so it doesn't simply lie on the face as that was cut.", "In rev-vdW-DF2 1 of 5 starts of SiH3N(CH3)2* on the clean face didn't stay as they were. The lowest of those became SiH2N(CH3)2* + H*, 0.04 eV below the given state, which may be short-lived.", "On PET-MAD 17 of 112 starts of SiH3N(CH3)2* on the clean face broke up, so it may split as it lands. Its state is only the lowest that stayed whole.", "The top, with the layer, moves an atom of the slab by about 0.94 Å, so it doesn't simply lie on the face as that was cut."]}, "run_times": ["a search for a fragment's layers with the learned potential PET-MAD (144 atoms): 4,009 s on 16 vCPUs (AMD EPYC).", "anneals by molecular dynamics, and relaxations with a learned potential, and not DFT (108 atoms): 67 s on one shared H100.", "relaxations with a learned potential, and not DFT (108 atoms): 2 s on one shared H100.", "rev-vdW-DF2 relaxation of a slab in our DFT code, 5 runs (108 atoms): 84 to 344 s each on 16 vCPUs (AMD EPYC, Intel Xeon).", "rev-vdW-DF2 single point on a slab in our DFT code, with a search for lower electronic states, 3 runs (108 to 121 atoms): 29 to 338 s each on 16 vCPUs (AMD EPYC).", "a search for a fragment's poses with the learned potential PET-MAD (85 atoms): 817 s on 16 vCPUs (AMD EPYC).", "a search for a step's saddles with the learned potential PET-MAD, 2 runs (85 to 121 atoms): 902 to 1,868 s each on 16 vCPUs (AMD EPYC, Intel Xeon).", "a search for a fragment's poses among spectators with the learned potential PET-MAD (121 atoms): 1,201 s on 16 vCPUs (Intel Xeon).", "rev-vdW-DF2 search for a saddle and its ends in our DFT code, with the learned potential PET-MAD choosing the steps (121 atoms): 708 s on 16 vCPUs (Intel Xeon).", "r²SCAN+rVV10 single point on a slab in our DFT code, with a search for lower electronic states, 2 runs (108 to 121 atoms): 175 to 478 s each on 16 vCPUs (AMD EPYC, Intel Xeon).", "optB88-vdW single point on a slab in our DFT code, with a search for lower electronic states, 2 runs (108 to 121 atoms): 49 to 139 s each on 16 vCPUs (AMD EPYC, Intel Xeon).", "RPBE single point on a slab in our DFT code, with a search for lower electronic states, 2 runs (108 to 121 atoms): 42 to 72 s each on 16 vCPUs (AMD EPYC, Intel Xeon).", "rev-vdW-DF2 force constants of an adsorbate by finite differences in our DFT code, 3 runs (121 atoms): 440 to 1,002 s each on 16 vCPUs (Intel Xeon)."]}